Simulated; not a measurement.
{"material": "amorphous Hf₁O₁.₂₂N₀.₅₂ on SiGe", "family": "amorphous insulators on silicon, germanium and other cubic channels", "design": {"channel": "SiGe", "host": "Hf", "guest": null, "share": 0.2, "nitrogen": 0.3}, "what": "one periodic stack of amorphous Hf₁O₁.₂₂N₀.₅₂ and SiGe(001), with two interfaces", "formula": "Hf45Ge44N28O64Si44", "method": "A stack is periodic, with two abrupt interfaces on SiGe(001), and has no native oxide, interlayer, hydrogen or fixed charge. The insulator has just enough extra anions to take the electrons of the faces' cut bonds. The channel is an unstrained, ordered cell of eight atoms, and not a random alloy. The insulator was melted and quenched between the faces by the learned potential PET-MAD, with every mass set to 25 u, under restraints that keep the channel whole, its back bonds free of anions, the anions apart and the film unpolarised. Then r²SCAN relaxed it for up to about eight steps at one k-point, with the channel's inner planes held, and lined up the two sides by the potentials at their atoms. The insulator's edges are medians over 6 cells of the glass alone, which PET-MAD quenched and r²SCAN relaxed. They are from PBE0 with 1/ε∞ of exact exchange, in one snapshot of PET-MAD's zero-point and 300 K vibrations. The channel's edges are HSE06's at r²SCAN's lattice, with the valence edge raised as spin–orbit coupling raises r²SCAN's. The code is our DFT code, but for the channel's lattice and spin–orbit shift and the glass's ε∞, which are VASP's.", "check_against_measurements": {"summary": "This method failed its check, against internal photoemission from one group on 12 channels and photoemission from seven groups on silicon. Between channels, a change in the insulator's conduction edge over the channel's valence edge was 0.68 eV off (root mean square), where 0.5 was allowed and predicting no change gives 0.70. A change of insulator was 0.69 eV off for electrons, against 0.64, and 0.87 for holes, against 0.92. Without silica, both were about twice as far off as predicting no change. Against internal photoemission, the conduction edges of insulators other than silica lay 0.5 eV too low on silicon, on average, and 0.5 eV too high on germanium. Barriers for holes were 0.7 eV too high on average, and Al₂O₃'s and HfO₂'s on silicon 0.9 to 2.3 eV too high. Nine of the alloy channels weren't compared, SiGe among them. The channel's gap, which the barrier for electrons subtracts, is unchecked, as are the density, the permittivity and the bonds.", "properties": {}}, "caveats": ["The potential feels no long-range field, and it sets where the ions near the interface end up, and so the interface's dipole. Melting eight pairs again in r²SCAN moved their mean barriers by up to 0.7 eV, and the standard errors leave that out.", "A stack has a gap if r²SCAN gives it over 0.3 eV at its one k-point. The others are averaged in, and the mean is unsound if they are the majority.", "By our own rule, a cell is partly crystallised if its cations' strongest Bragg peak is over half a perfect crystal's. Glassy ones have 0.15 to 0.4 of it, and some lie between.", "The hybrid's gaps of these glasses can miss those of real films by about 2 eV either way. Silica's is 9.9 eV against a measured 8.9 (Afanas'ev and Stesmans, 2000)."], "this_stack": {"electron_barrier_ev": 1.558, "hole_barrier_ev": 1.873, "r2scan_gap_at_one_k_point_ev": 0.463}, "mean_of_all_stacks": {"electron_barrier_ev": 1.677, "hole_barrier_ev": 1.75, "percent_with_a_gap": 50.0}, "partly_crystallised": false, "strongest_bragg_peak_of_the_cations": 0.452, "mean_atom_of_the_channel_faces": {"bonds_to_insulator_anions": 1.812, "bonds_to_insulator_cations": 0.0, "bonds_along_the_face": 0.0, "share_with_under_four_bonds": 0.188}, "largest_force_left_ev_angstrom": 0.025, "quench_ps": 13.8, "structure_from_learned_potential": {"lattice_angstrom": [[11.106, 0.0, 0.0], [0.0, 11.106, 0.0], [0.0, 0.0, 30.708]], "sites_fractional": [["Si", 0.9511, 0.0122, 0.4651], ["Ge", 0.3116, 0.2616, 0.4561], ["Si", 0.9938, 0.4765, 0.4592], ["Ge", 0.262, 0.7844, 0.4449], ["Si", 0.4855, 0.9679, 0.4432], ["Ge", 0.7483, 0.2996, 0.4579], ["Si", 0.4949, 0.4873, 0.4431], ["Ge", 0.7345, 0.739, 0.4661], ["Si", 0.1327, 0.364, 0.4147], ["Ge", 0.3889, 0.1218, 0.401], ["Si", 0.1014, 0.8938, 0.4106], ["Ge", 0.3712, 0.6265, 0.4045], ["Si", 0.6293, 0.3856, 0.3995], ["Ge", 0.8567, 0.1351, 0.4118], ["Si", 0.6264, 0.8512, 0.4059], ["Ge", 0.8868, 0.632, 0.4142], ["Si", 0.0031, 0.2466, 0.3663], ["Ge", 0.2405, 0.0039, 0.3626], ["Si", 0.0031, 0.7532, 0.3639], ["Ge", 0.2399, 0.4948, 0.3635], ["Si", 0.509, 0.2522, 0.3591], ["Ge", 0.7421, 0.9981, 0.364], ["Si", 0.5005, 0.7435, 0.3597], ["Ge", 0.761, 0.5138, 0.3616], ["Si", 0.1223, 0.125, 0.3165], ["Ge", 0.3778, 0.375, 0.3165], ["Si", 0.1223, 0.625, 0.3165], ["Ge", 0.3778, 0.875, 0.3165], ["Si", 0.6223, 0.125, 0.3165], ["Ge", 0.8778, 0.375, 0.3165], ["Si", 0.6223, 0.625, 0.3165], ["Ge", 0.8778, 0.875, 0.3165], ["Si", 0.0027, 0.0, 0.2713], ["Ge", 0.2472, 0.25, 0.2713], ["Si", 0.0027, 0.5, 0.2713], ["Ge", 0.2472, 0.75, 0.2713], ["Si", 0.5027, 0.0, 0.2713], ["Ge", 0.7472, 0.25, 0.2713], ["Si", 0.5027, 0.5, 0.2713], ["Ge", 0.7472, 0.75, 0.2713], ["Si", 0.1223, 0.375, 0.226], ["Ge", 0.3778, 0.125, 0.226], ["Si", 0.1223, 0.875, 0.226], ["Ge", 0.3778, 0.625, 0.226], ["Si", 0.6223, 0.375, 0.226], ["Ge", 0.8778, 0.125, 0.226], ["Si", 0.6223, 0.875, 0.226], ["Ge", 0.8778, 0.625, 0.226], ["Si", 0.0027, 0.25, 0.1808], ["Ge", 0.2472, 0.0, 0.1808], ["Si", 0.0027, 0.75, 0.1808], ["Ge", 0.2472, 0.5, 0.1808], ["Si", 0.5027, 0.25, 0.1808], ["Ge", 0.7472, 0.0, 0.1808], ["Si", 0.5027, 0.75, 0.1808], ["Ge", 0.7472, 0.5, 0.1808], ["Si", 0.1223, 0.125, 0.1356], ["Ge", 0.3778, 0.375, 0.1356], ["Si", 0.1223, 0.625, 0.1356], ["Ge", 0.3778, 0.875, 0.1356], ["Si", 0.6223, 0.125, 0.1356], ["Ge", 0.8778, 0.375, 0.1356], ["Si", 0.6223, 0.625, 0.1356], ["Ge", 0.8778, 0.875, 0.1356], ["Si", 0.0069, 0.9958, 0.0915], ["Ge", 0.2497, 0.2481, 0.0899], ["Si", 0.0072, 0.4908, 0.088], ["Ge", 0.2488, 0.7454, 0.0917], ["Si", 0.5041, 0.0042, 0.0897], ["Ge", 0.7516, 0.2497, 0.0856], ["Si", 0.5108, 0.4989, 0.0898], ["Ge", 0.7463, 0.7445, 0.0899], ["Si", 0.1226, 0.358, 0.0405], ["Ge", 0.3907, 0.1391, 0.0437], ["Si", 0.1226, 0.8659, 0.0468], ["Ge", 0.3895, 0.6322, 0.0486], ["Si", 0.624, 0.3792, 0.0377], ["Ge", 0.8974, 0.1213, 0.0435], ["Si", 0.616, 0.8695, 0.046], ["Ge", 0.8812, 0.618, 0.044], ["Si", 0.0505, 0.1923, 0.9917], ["Ge", 0.2587, 0.9953, 0.0089], ["Si", 0.9845, 0.7599, 1.0], ["Ge", 0.2769, 0.483, 0.0077], ["Si", 0.4819, 0.2834, 0.9902], ["Ge", 0.7765, 0.9675, 0.0079], ["Si", 0.4703, 0.7817, 0.997], ["Ge", 0.7452, 0.5183, 0.9929], ["N", 0.666, 0.3028, 0.5102], ["Hf", 0.4401, 0.2498, 0.8885], ["O", 0.2552, 0.5951, 0.964], ["O", 0.8699, 0.1192, 0.6932], ["O", 0.7324, 0.585, 0.765], ["N", 0.2192, 0.5396, 0.7915], ["N", 0.9223, 0.8672, 0.7057], ["Hf", 0.3074, 0.3285, 0.5818], ["N", 0.3264, 0.165, 0.5044], ["Hf", 0.5616, 0.8493, 0.6846], ["O", 0.1893, 0.7205, 0.491], ["O", 0.8294, 0.788, 0.8896], ["O", 0.8529, 0.9359, 0.4949], ["N", 0.4733, 0.9536, 0.6411], ["N", 0.1529, 0.0869, 0.972], ["Hf", 0.4249, 0.5566, 0.9311], ["O", 0.9207, 0.0309, 0.787], ["O", 0.8982, 0.3011, 0.5647], ["N", 0.3197, 0.6182, 0.8807], ["O", 0.0184, 0.4714, 0.9073], ["Hf", 0.5248, 0.1691, 0.5187], ["N", 0.7654, 0.2887, 0.8952], ["O", 0.0598, 0.6948, 0.8667], ["Hf", 0.7642, 0.9563, 0.555], ["O", 0.6422, 0.4664, 0.5851], ["O", 0.8697, 0.5737, 0.5848], ["Hf", 0.8829, 0.9043, 0.8399], ["N", 0.5253, 0.7089, 0.9519], ["O", 0.3483, 0.3221, 0.8346], ["O", 0.2561, 0.4709, 0.7118], ["O", 0.7263, 0.3491, 0.7354], ["O", 0.796, 0.6294, 0.6679], ["N", 0.3214, 0.1936, 0.6283], ["O", 0.2127, 0.8716, 0.9155], ["O", 0.0481, 0.1351, 0.6371], ["Hf", 0.6482, 0.779, 0.9061], ["O", 0.1604, 0.2708, 0.7848], ["Hf", 0.9994, 0.4598, 0.5682], ["Hf", 0.1202, 0.8093, 0.6957], ["N", 0.202, 0.775, 0.7629], ["Hf", 0.9549, 0.3133, 0.8917], ["O", 0.0516, 0.5109, 0.5067], ["O", 0.6294, 0.8445, 0.5517], ["O", 0.0667, 0.87, 0.6366], ["Hf", 0.2953, 0.9937, 0.5239], ["Hf", 0.5286, 0.4452, 0.5319], ["O", 0.8012, 0.062, 0.8641], ["O", 0.6219, 0.6783, 0.8548], ["Hf", 0.2383, 0.6457, 0.5454], ["O", 0.7032, 0.1269, 0.7658], ["Hf", 0.3225, 0.9214, 0.7653], ["N", 0.3886, 0.3996, 0.9735], ["Hf", 0.8447, 0.4337, 0.7836], ["N", 0.5719, 0.1646, 0.855], ["Hf", 0.9115, 0.614, 0.9014], ["N", 0.4338, 0.368, 0.4717], ["Hf", 0.7241, 0.2859, 0.5794], ["O", 0.8361, 0.851, 0.6086], ["O", 0.4392, 0.7998, 0.7291], ["N", 0.7049, 0.8961, 0.8054], ["Hf", 0.3705, 0.5062, 0.8324], ["O", 0.9299, 0.7748, 0.7916], ["O", 0.2321, 0.9647, 0.7055], ["N", 0.7558, 0.5535, 0.9357], ["O", 0.0192, 0.1075, 0.4966], ["O", 0.698, 0.7881, 0.7309], ["O", 0.2184, 0.0542, 0.7931], ["Hf", 0.958, 0.286, 0.6698], ["O", 0.2605, 0.6927, 0.6789], ["Hf", 0.6418, 0.5641, 0.642], ["Hf", 0.5584, 0.9894, 0.8273], ["O", 0.0462, 0.9783, 0.8566], ["O", 0.877, 0.8522, 0.9882], ["O", 0.9447, 0.38, 0.727], ["Hf", 0.6745, 0.1241, 0.914], ["O", 0.5755, 0.0436, 0.4753], ["O", 0.368, 0.8842, 0.9863], ["Hf", 0.3407, 0.2089, 0.7817], ["O", 0.9737, 0.2447, 0.9517], ["N", 0.92, 0.2855, 0.8175], ["Hf", 0.7514, 0.2024, 0.8241], ["N", 0.4866, 0.2878, 0.5696], ["Hf", 0.4882, 0.8363, 0.5896], ["O", 0.8411, 0.5243, 0.8495], ["Hf", 0.4913, 0.1204, 0.6164], ["O", 0.0221, 0.6965, 0.9535], ["Hf", 0.7894, 0.9594, 0.7452], ["O", 0.3323, 0.7879, 0.5623], ["O", 0.157, 0.0181, 0.562], ["O", 0.4423, 0.0185, 0.5579], ["Hf", 0.0404, 0.1503, 0.5603], ["O", 0.7771, 0.2918, 0.646], ["O", 0.4543, 0.338, 0.7547], ["Hf", 0.2101, 0.1262, 0.6738], ["O", 0.4541, 0.8461, 0.8103], ["Hf", 0.6864, 0.4477, 0.8788], ["O", 0.0878, 0.1956, 0.8746], ["O", 0.879, 0.3905, 0.4701], ["O", 0.6797, 0.3821, 0.8143], ["Hf", 0.6994, 0.1956, 0.7011], ["N", 0.3154, 0.444, 0.6308], ["O", 0.7239, 0.9996, 0.9558], ["O", 0.3256, 0.2008, 0.7162], ["Hf", 0.3999, 0.3505, 0.6814], ["O", 0.1331, 0.3109, 0.5606], ["N", 0.6585, 0.1106, 0.5727], ["Hf", 0.935, 0.6959, 0.6249], ["O", 0.3231, 0.1129, 0.8887], ["N", 0.5371, 0.2105, 0.9466], ["N", 0.4724, 0.589, 0.7824], ["Hf", 0.0541, 0.1335, 0.8133], ["Hf", 0.5836, 0.4589, 0.7509], ["N", 0.5349, 0.4862, 0.6882], ["O", 0.4478, 0.0602, 0.7782], ["O", 0.5452, 0.2255, 0.668], ["Hf", 0.9279, 0.9806, 0.6466], ["Hf", 0.1708, 0.0425, 0.9051], ["O", 0.6709, 0.0021, 0.6951], ["Hf", 0.8713, 0.6897, 0.7267], ["O", 0.898, 0.0563, 0.5841], ["N", 0.0247, 0.648, 0.6852], ["N", 0.502, 0.4418, 0.8861], ["Hf", 0.0905, 0.6754, 0.803], ["O", 0.0322, 0.4185, 0.6346], ["O", 0.5727, 0.5605, 0.4813], ["N", 0.5619, 0.7222, 0.6355], ["O", 0.3557, 0.5063, 0.544], ["Hf", 0.6022, 0.7323, 0.7914], ["Hf", 0.1176, 0.4114, 0.7499], ["O", 0.1194, 0.2677, 0.7], ["O", 0.9845, 0.5559, 0.7706], ["N", 0.3642, 0.8998, 0.4682], ["Hf", 0.1727, 0.5466, 0.6505], ["Hf", 0.3238, 0.6355, 0.7408], ["O", 0.5821, 0.9366, 0.8903], ["Hf", 0.1861, 0.7016, 0.9153], ["N", 0.1085, 0.6183, 0.5919]]}, "structure_after_r2scan": {"lattice_angstrom": [[11.106, 0.0, 0.0], [0.0, 11.106, 0.0], [0.0, 0.0, 30.708]], "sites_fractional": [["Si", 0.9481, 0.0228, 0.4677], ["Ge", 0.3119, 0.2647, 0.4582], ["Si", 0.9851, 0.4764, 0.4583], ["Ge", 0.2597, 0.7876, 0.4465], ["Si", 0.4834, 0.9677, 0.4455], ["Ge", 0.7402, 0.2985, 0.4572], ["Si", 0.491, 0.493, 0.443], ["Ge", 0.718, 0.7197, 0.469], ["Si", 0.1295, 0.3658, 0.4139], ["Ge", 0.3862, 0.1213, 0.4014], ["Si", 0.0981, 0.8952, 0.4121], ["Ge", 0.3674, 0.6314, 0.4047], ["Si", 0.6231, 0.3855, 0.3991], ["Ge", 0.8521, 0.1344, 0.4119], ["Si", 0.6244, 0.848, 0.4074], ["Ge", 0.8773, 0.6318, 0.4133], ["Si", 0.0005, 0.2464, 0.3665], ["Ge", 0.2377, 0.0018, 0.3634], ["Si", 0.0004, 0.7527, 0.3649], ["Ge", 0.2403, 0.4949, 0.3635], ["Si", 0.5056, 0.2507, 0.3591], ["Ge", 0.7396, 0.9949, 0.3645], ["Si", 0.4995, 0.7449, 0.3601], ["Ge", 0.7584, 0.5105, 0.3615], ["Si", 0.1223, 0.125, 0.3165], ["Ge", 0.3778, 0.375, 0.3165], ["Si", 0.1223, 0.625, 0.3165], ["Ge", 0.3778, 0.875, 0.3165], ["Si", 0.6223, 0.125, 0.3165], ["Ge", 0.8778, 0.375, 0.3165], ["Si", 0.6223, 0.625, 0.3165], ["Ge", 0.8778, 0.875, 0.3165], ["Si", 0.0027, 0.0, 0.2713], ["Ge", 0.2472, 0.25, 0.2713], ["Si", 0.0027, 0.5, 0.2713], ["Ge", 0.2472, 0.75, 0.2713], ["Si", 0.5027, 0.0, 0.2713], ["Ge", 0.7472, 0.25, 0.2713], ["Si", 0.5027, 0.5, 0.2713], ["Ge", 0.7472, 0.75, 0.2713], ["Si", 0.1223, 0.375, 0.226], ["Ge", 0.3778, 0.125, 0.226], ["Si", 0.1223, 0.875, 0.226], ["Ge", 0.3778, 0.625, 0.226], ["Si", 0.6223, 0.375, 0.226], ["Ge", 0.8778, 0.125, 0.226], ["Si", 0.6223, 0.875, 0.226], ["Ge", 0.8778, 0.625, 0.226], ["Si", 0.0027, 0.25, 0.1808], ["Ge", 0.2472, 0.0, 0.1808], ["Si", 0.0027, 0.75, 0.1808], ["Ge", 0.2472, 0.5, 0.1808], ["Si", 0.5027, 0.25, 0.1808], ["Ge", 0.7472, 0.0, 0.1808], ["Si", 0.5027, 0.75, 0.1808], ["Ge", 0.7472, 0.5, 0.1808], ["Si", 0.1223, 0.125, 0.1356], ["Ge", 0.3778, 0.375, 0.1356], ["Si", 0.1223, 0.625, 0.1356], ["Ge", 0.3778, 0.875, 0.1356], ["Si", 0.6223, 0.125, 0.1356], ["Ge", 0.8778, 0.375, 0.1356], ["Si", 0.6223, 0.625, 0.1356], ["Ge", 0.8778, 0.875, 0.1356], ["Si", 0.0021, 0.9984, 0.0909], ["Ge", 0.2497, 0.2491, 0.0901], ["Si", 0.0074, 0.491, 0.0888], ["Ge", 0.2482, 0.7465, 0.0921], ["Si", 0.5026, 0.0063, 0.0903], ["Ge", 0.7517, 0.2498, 0.0866], ["Si", 0.5095, 0.501, 0.0902], ["Ge", 0.7459, 0.7456, 0.0905], ["Si", 0.1237, 0.3613, 0.0406], ["Ge", 0.3909, 0.1419, 0.0432], ["Si", 0.1225, 0.8692, 0.0478], ["Ge", 0.3884, 0.6338, 0.0483], ["Si", 0.6237, 0.3784, 0.0397], ["Ge", 0.8901, 0.1233, 0.0415], ["Si", 0.6144, 0.8712, 0.0472], ["Ge", 0.8852, 0.6223, 0.0459], ["Si", 0.0464, 0.2, 0.9931], ["Ge", 0.2543, 0.0005, 0.01], ["Si", 0.9844, 0.7655, 0.002], ["Ge", 0.278, 0.4851, 0.0073], ["Si", 0.4844, 0.288, 0.991], ["Ge", 0.7682, 0.9671, 0.0058], ["Si", 0.4697, 0.7876, 0.9985], ["Ge", 0.752, 0.5173, 0.9954], ["N", 0.6625, 0.3032, 0.5102], ["Hf", 0.44, 0.2611, 0.8906], ["O", 0.2568, 0.5992, 0.9639], ["O", 0.8688, 0.127, 0.6969], ["O", 0.7368, 0.5915, 0.7669], ["N", 0.2247, 0.5493, 0.7924], ["N", 0.9258, 0.8741, 0.7062], ["Hf", 0.3055, 0.3337, 0.5837], ["N", 0.3281, 0.1643, 0.5051], ["Hf", 0.5668, 0.8502, 0.6864], ["O", 0.1907, 0.7176, 0.4925], ["O", 0.8313, 0.798, 0.8916], ["O", 0.8544, 0.9484, 0.499], ["N", 0.4816, 0.9573, 0.6426], ["N", 0.147, 0.0933, 0.9738], ["Hf", 0.4283, 0.5685, 0.9322], ["O", 0.9253, 0.039, 0.7877], ["O", 0.8953, 0.3121, 0.5653], ["N", 0.3233, 0.6303, 0.8819], ["O", 0.0227, 0.4827, 0.9085], ["Hf", 0.5264, 0.1678, 0.5213], ["N", 0.7675, 0.2937, 0.8952], ["O", 0.0619, 0.7062, 0.8686], ["Hf", 0.7636, 0.9633, 0.5575], ["O", 0.6444, 0.4698, 0.5853], ["O", 0.8674, 0.5832, 0.5872], ["Hf", 0.8868, 0.9094, 0.841], ["N", 0.5284, 0.7225, 0.9527], ["O", 0.3509, 0.3322, 0.8364], ["O", 0.2578, 0.4793, 0.7132], ["O", 0.7287, 0.3446, 0.7409], ["O", 0.796, 0.6407, 0.6692], ["N", 0.3197, 0.1967, 0.6287], ["O", 0.2138, 0.8819, 0.918], ["O", 0.0468, 0.1439, 0.6394], ["Hf", 0.6493, 0.8084, 0.9094], ["O", 0.1622, 0.2815, 0.7868], ["Hf", 0.9971, 0.47, 0.5693], ["Hf", 0.1245, 0.8177, 0.6961], ["N", 0.2054, 0.7838, 0.7633], ["Hf", 0.9571, 0.3248, 0.8928], ["O", 0.0354, 0.5127, 0.5061], ["O", 0.6288, 0.8519, 0.5529], ["O", 0.0658, 0.8767, 0.6372], ["Hf", 0.2927, 0.9949, 0.5271], ["Hf", 0.5289, 0.4477, 0.5329], ["O", 0.7983, 0.069, 0.8634], ["O", 0.6248, 0.6915, 0.8598], ["Hf", 0.2424, 0.654, 0.5479], ["O", 0.6922, 0.1212, 0.772], ["Hf", 0.3254, 0.9313, 0.765], ["N", 0.3911, 0.4033, 0.9735], ["Hf", 0.8494, 0.4447, 0.7861], ["N", 0.5706, 0.1771, 0.8559], ["Hf", 0.9133, 0.6242, 0.9033], ["N", 0.4251, 0.3797, 0.4723], ["Hf", 0.7245, 0.2913, 0.5816], ["O", 0.8348, 0.8615, 0.6108], ["O", 0.4336, 0.8092, 0.7267], ["N", 0.7168, 0.8966, 0.8067], ["Hf", 0.3743, 0.5166, 0.8335], ["O", 0.9366, 0.7828, 0.792], ["O", 0.2314, 0.9763, 0.7065], ["N", 0.7622, 0.5545, 0.9391], ["O", 0.0146, 0.1234, 0.4973], ["O", 0.7021, 0.7939, 0.7322], ["O", 0.2212, 0.0634, 0.7948], ["Hf", 0.9553, 0.2958, 0.6729], ["O", 0.2594, 0.699, 0.679], ["Hf", 0.6467, 0.5705, 0.6418], ["Hf", 0.5723, 0.0082, 0.821], ["O", 0.048, 0.9875, 0.8582], ["O", 0.877, 0.8567, 0.9897], ["O", 0.9439, 0.3958, 0.7281], ["Hf", 0.6708, 0.1242, 0.913], ["O", 0.5733, 0.0442, 0.4769], ["O", 0.3653, 0.8881, 0.9891], ["Hf", 0.3416, 0.2202, 0.783], ["O", 0.9715, 0.2562, 0.9533], ["N", 0.923, 0.2957, 0.8191], ["Hf", 0.7525, 0.218, 0.8258], ["N", 0.4839, 0.295, 0.5696], ["Hf", 0.4883, 0.8424, 0.591], ["O", 0.8427, 0.534, 0.8522], ["Hf", 0.4904, 0.1239, 0.6188], ["O", 0.0246, 0.7028, 0.9559], ["Hf", 0.7954, 0.9636, 0.7466], ["O", 0.3276, 0.8017, 0.564], ["O", 0.1505, 0.0271, 0.562], ["O", 0.4391, 0.0226, 0.561], ["Hf", 0.0367, 0.1614, 0.5613], ["O", 0.7739, 0.2945, 0.6479], ["O", 0.457, 0.349, 0.7567], ["Hf", 0.2089, 0.138, 0.6756], ["O", 0.4686, 0.8597, 0.8074], ["Hf", 0.6875, 0.4558, 0.8816], ["O", 0.0863, 0.2042, 0.8764], ["O", 0.8709, 0.3891, 0.4657], ["O", 0.6816, 0.3956, 0.8171], ["Hf", 0.6961, 0.1977, 0.7042], ["N", 0.3166, 0.4492, 0.6327], ["O", 0.7087, 0.976, 0.9516], ["O", 0.3236, 0.2154, 0.7174], ["Hf", 0.4027, 0.3613, 0.6833], ["O", 0.1313, 0.3208, 0.5622], ["N", 0.6548, 0.1162, 0.5743], ["Hf", 0.9342, 0.7058, 0.627], ["O", 0.3209, 0.1272, 0.8931], ["N", 0.5429, 0.2147, 0.9479], ["N", 0.4766, 0.5993, 0.7833], ["Hf", 0.0565, 0.1416, 0.8148], ["Hf", 0.5881, 0.4672, 0.7524], ["N", 0.5435, 0.4915, 0.6891], ["O", 0.4473, 0.0728, 0.7763], ["O", 0.5439, 0.2297, 0.6703], ["Hf", 0.929, 0.9901, 0.6481], ["Hf", 0.1696, 0.0521, 0.907], ["O", 0.6725, 0.0081, 0.6977], ["Hf", 0.8757, 0.6968, 0.7283], ["O", 0.8939, 0.0703, 0.5864], ["N", 0.0259, 0.6546, 0.6868], ["N", 0.5034, 0.4528, 0.8881], ["Hf", 0.0972, 0.6855, 0.805], ["O", 0.0285, 0.4256, 0.6363], ["O", 0.5762, 0.5638, 0.4799], ["N", 0.5612, 0.7255, 0.6362], ["O", 0.3615, 0.518, 0.5463], ["Hf", 0.6117, 0.7374, 0.7969], ["Hf", 0.1194, 0.4215, 0.7519], ["O", 0.1167, 0.2783, 0.7021], ["O", 0.9911, 0.5636, 0.7742], ["N", 0.3621, 0.9012, 0.4705], ["Hf", 0.1718, 0.5518, 0.6519], ["Hf", 0.3275, 0.6447, 0.7414], ["O", 0.5777, 0.9534, 0.8854], ["Hf", 0.1884, 0.7113, 0.9167], ["N", 0.1095, 0.6221, 0.5929]]}, "definitions": "The barrier for holes is the channel's valence edge less the insulator's, and that for electrons is the insulator's conduction edge less the channel's. By our own rule, the glass's valence edge passes over one filled level for every 20 anions, which in oxides usually puts it 0.2 to 0.7 eV under the highest, and with nitrogen can put it further. Its conduction edge passes over up to as many empty levels that are spread over fewer than ten atoms.", "run_times": ["r²SCAN and HSE06 on the channel's crystal in our DFT code (8 atoms): 40 s on 16 vCPUs (AMD EPYC).", "melt, quench and vibrations of the glass with PET-MAD, 6 runs (104 atoms): 945 to 2,884 s each on 4 vCPUs (AMD EPYC, Intel Xeon).", "r²SCAN relaxation of the glass in our DFT code, 6 runs (104 atoms): 218 to 362 s each on 16 vCPUs (AMD EPYC, Intel Xeon).", "levels of the glass in our DFT code, once with HSE06 and twice with dielectric-dependent PBE0, 6 runs (104 atoms): 527 to 971 s each on 16 vCPUs (AMD EPYC, Intel Xeon).", "melt and quench of the insulator on the channel with PET-MAD, 10 runs (225 atoms): 524 to 1,427 s each on 16 vCPUs (AMD EPYC, Intel Xeon).", "r²SCAN relaxation of the stack in our DFT code, 10 runs (225 atoms): 191 to 977 s each on 16 vCPUs (AMD EPYC, Intel Xeon)."]}